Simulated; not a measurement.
{"formula": "Y3VO5(OH)3", "space_group": "P2_1/m", "property": "surface energy and band edges", "of": {"face": "(1 0 -1)", "termination": "Y, with O3H2 at 0.24 Å beneath it as cut"}, "method": {"name": "r²SCAN+U (U = 1 eV on V) on a slab, with HSE06 for the band edges that are marked so", "program": "dft", "known_error": "Magnets with a gap are untested, and on ten faces of other crystals ionisation energies were on average 0.8 eV too low in r²SCAN and 0.4 eV off in HSE06, and up to 1.7 and 1.1 too low. No slab in those tests had a U."}, "notes": ["The slab was started in the crystal's magnetic order, and no other was tried at the face.", "The band edges are the crystal's own, and leave out the face's states in the gap.", "The moments are sizes, for each element's outermost atoms, however deep those lie. Each is within a sphere whose radius is about 0.4 of its atom's shortest bond, so a change in that bond at the face changes the value by that alone.", "The cut breaks 11.2 Y–O (2.30 to 2.35 Å) bonds per nm², besides 8.4 H···O (1.95 to 2.23 Å) hydrogen bonds, for the two new faces together.", "In the slab's middle, the orbitals that have a U started from the crystal's own filling. Near its faces they went on from a thinner slab's, which had started from that too. The free atoms were slightly shaken. The outer ions' other fillings weren't searched, and one may lie lower.", "The slab is bare and stoichiometric. A learned potential (PET-OMat) chose its cut and starting positions, from which r²SCAN+U relaxed it, with its middle held. A reconstruction may have been missed.", "The remaining notes are on the crystal's structure and ground state.", "r²SCAN+U can choose the wrong magnetic order, or give one to a crystal that really has none.", "A U can give moments to a compound with one d electron that really has none, as it does the metal SrVO₃, and VO₂, whose ions really pair."], "caution": "Some of these results are doubtful; see the notes after them.", "values": {"surface_energy_J_per_m2": 0.89, "ionisation_energy_eV": 3.69, "electron_affinity_eV": 1.74, "ionisation_energy_hse06_eV": 4.73, "electron_affinity_hse06_eV": 1.13, "gap_at_face_eV": 1.61, "filled_surface_states_above_valence_top_eV": 0.33, "tensile_surface_stress_averaged_over_directions_N_per_m": 0.8, "outer_atoms_move_out_from_slab_middle_A": {"Y": -0.33}, "moment_within_spheres_of_topmost_atoms_μB": {"V": 0.73}, "their_moment_within_spheres_in_the_crystal_μB": {"V": 0.72}}, "structure": {"cell": {"a": 5.538, "b": 10.292, "c": 5.908, "beta": 105.21}, "sites": [["Y", "2e", 0.229, 0.25, 0.2035], ["Y", "4f", 0.3145, 0.0394, 0.6949], ["V", "2e", 0.8125, 0.25, 0.5399], ["O", "2e", 0.4309, 0.25, 0.894], ["O", "2e", 0.9309, 0.25, 0.8361], ["O", "4f", 0.004, 0.6251, 0.5971], ["O", "4f", 0.2715, 0.02, 0.0639], ["O", "4f", 0.4589, 0.6303, 0.5395], ["H", "2e", 0.6104, 0.25, 0.9139], ["H", "4f", 0.1569, 0.5451, 0.0907]], "relaxed_in": "r²SCAN+U (U = 1 eV on V)", "starting_structure": "a calculated one from the Materials Project", "slab": {"atoms": 150, "thickness_A": 22.7, "surface_cell": {"a": 6.96, "b": 10.29, "gamma": 90.0}}}, "ground_state": {"method": "r²SCAN+U", "program": "dft", "energy_above_hull_meV_per_atom": 0, "magnetic_order": "ferromagnetic", "kind_of_order_is_decided_in_this_method": false}, "notes_on_the_results": {"notes": ["In HSE06 the crystal and the slab may have their open shells in different states, so its band edges are less sure.", "The remaining notes are on the crystal's structure and ground state.", "The magnetic order is undecided, since the lowest states are too close to rank with confidence.", "The gap depends on the order: in r²SCAN+U and on the same k-points, another state, with opposed spins and no net moment, has a gap that is 0.07 eV wider."]}, "run_times": {"this_property": ["The learned potential PET-OMat, first guess at the structure, which DFT may not use (30 atoms): 12 s on 4 vCPUs (AMD EPYC).", "The learned potential PET-OMat, screening and relaxations of candidate slabs, 4 runs: from 2.9 min (at most 96 atoms, 1 face) to 9.2 min (at most 200 atoms, 3 faces) on 16 vCPUs, summing to 26 min.", "r²SCAN+U relaxation in a fixed cell, 9 runs (spin-polarised): from 25 s (30 atoms, 36 k-points, 6 steps) to 9.3 min (150 atoms, 6 k-points, cell with vacuum, 7 steps) on 16 vCPUs, summing to 28 min.", "r²SCAN+U single point, 12 runs (spin-polarised): from 11 s (30 atoms, 36 k-points) to 2.3 min (150 atoms, 6 k-points, cell with vacuum) on 16 vCPUs, summing to 11 min.", "r²SCAN+U single point with band energies, 3 runs (spin-polarised, cell with vacuum): from 2.5 min (90 atoms, 8 k-points, bands at 22 k-points) to 8.8 min (150 atoms, 6 k-points, bands at 17 k-points) on 16 vCPUs, summing to 19 min.", "r²SCAN+U single point with band energies (30 atoms, 20 k-points, bands at 1 k-point, spin-polarised): 20 s on 4 vCPUs (AMD EPYC).", "HSE06 single point with band energies (30 atoms, 20 k-points, bands at 3 k-points, spin-polarised): 64 s on 16 vCPUs (Intel Xeon).", "HSE06 single point, 2 runs (90 atoms, spin-polarised, cell with vacuum): 38 min (2 k-points) and 2.1 h (4 k-points) on 32 vCPUs (Intel Xeon).", "HSE06 single point (60 atoms, 6 k-points, spin-polarised, cell with vacuum): 39 min on 16 vCPUs (AMD EPYC).", "Together these used 120 vCPU-hours.", "These runs were for 3 cuts of its faces together."]}}